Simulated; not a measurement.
{"formula": "GeSb2Te4", "space_group": "R3m", "property": "vacancy", "of": {"defect": "Te vacancy", "site": ["Te", "3a", 0, 0, 0.1081], "charge": 0}, "method": {"name": "r²SCAN+rVV10 supercell, relaxed in a fixed cell", "program": "dft", "known_error": "In 25 pure metals the vacancy's energy was 0.3 eV from the measured one on average and up to 1.1 eV off, and five vacancies other than O's in compounds with a gap were 0.2 to 1.1 eV too low; no alloy or metallic compound was checked, and of magnetic compounds only two oxides, whose O vacancies were 0.3 and 0.9 eV too high."}, "notes": ["It is in a supercell of 63 atoms that repeats every 12.7 Å.", "In the compound the chemical potential of Te is at most its element's, and wherever it is lower, the vacancy costs less by as much.", "Only the neutral defect was calculated, though in a crystal with a gap a charged one may cost less.", "An element's sites are numbered in the order in which the structure lists them.", "The values leave out spin–orbit coupling.", "The remaining notes are on the crystal's structure and ground state.", "Without spin–orbit coupling, a narrow gap in r²SCAN+rVV10 of a compound of Sb, Te, Hg or Tl can be too wide as well as too narrow.", "With spin–orbit coupling a gap in r²SCAN+rVV10 is usually too narrow, so it needn't be nearer the real one than the gap without."], "caution": "The crystal's structure or ground state is in some doubt; see the notes after the results.", "structure": {"cell": {"a": 4.223, "c": 42.779}, "sites": [["Ge", "3a", 0, 0, 0], ["Sb", "3a", 0, 0, 0.2422], ["Sb", "3a", 0, 0, 0.4816], ["Te", "3a", 0, 0, 0.1081], ["Te", "3a", 0, 0, 0.3663], ["Te", "3a", 0, 0, 0.6164], ["Te", "3a", 0, 0, 0.8624]], "relaxed_in": "r²SCAN+rVV10", "starting_structure": "a calculated one from the Materials Project"}, "values": {"formation_energy_with_its_atom_put_in_its_element_eV": 1.52, "the_same_with_no_atom_moved_eV": 1.68, "element_as": "trigonal Te (space group P3_121)", "change_of_net_moment_muB": 0.0}, "ground_state": {"method": "r²SCAN+rVV10", "program": "dft", "energy_above_hull_meV_per_atom": 17, "magnetic_order": "none"}, "notes_on_the_results": {"notes": ["Of the sites that DFT relaxed, the cheapest is Te1.", "Relaxing moves the nearest atoms: 3 Sb by between 0.32 Å inwards and 0.18 Å outwards. The only distance that shortens by 0.4 Å or more, to under 3.6 Å, is Sb–Sb, from 4.22 to 3.50 Å.", "The crystal's gap in r²SCAN+rVV10 is 0.27 eV, and the vacancy leaves 2.0 empty states in it, about 0.2 eV above the valence band. Its filled levels lie in the valence band or near it, so any electrons that it frees lie that low, which doesn't rule out a deep donor.", "A learned potential (PET-OMat) gave DFT its first guesses, and found no other low minimum by pushing the atoms around this vacancy. From the undistorted crystal, DFT reached the same energy. Also relaxed: Te4 from the undistorted crystal, 0.06 eV higher (its largest move is Sb's 0.58 Å and its shortest new contact is Sb–Sb at 3.18 Å); Te4 from its first guess, 0.09 eV higher (its largest move is Sb's 0.73 Å and its shortest new contact is Sb–Sb at 3.46 Å); Te4 from a pushed guess, 0.15 eV higher (its largest move is Sb's 0.59 Å and its shortest new contact is Sb–Sb at 3.15 Å); Te3 from the undistorted crystal, 0.16 eV higher; Te3 from its first guess, 0.22 eV higher; Te2, 0.74 eV higher.", "The remaining notes are on the crystal's structure and ground state.", "The crystal's relaxation moved far from the starting structure.", "Another structure of this formula, one from Alexandria in space group R-3m, lies 9 meV per atom below the crystal."]}, "run_times": {"this_property": ["The learned potential PET-OMat, relaxations of a supercell with a vacancy (62 atoms, 4 defect positions): 71 s on 16 vCPUs (AMD EPYC).", "r²SCAN+rVV10 relaxation in a fixed cell, 10 runs (9 k-points): from 95 s (63 atoms, 6 steps) to 3.2 min (62 atoms, 14 steps) on 16 vCPUs (AMD EPYC), summing to 22 min.", "r²SCAN+rVV10 single point, 28 runs: from 13 s (7 atoms, 216 k-points) to 3.0 min (62 atoms, 9 k-points, spin-polarised) on 16 vCPUs (AMD EPYC), summing to 47 min.", "r²SCAN+rVV10 single point (7 atoms, 81 k-points): 13 s on 4 vCPUs (AMD EPYC).", "Together these used 19 vCPU-hours.", "Its runs, timed or not, include those on the perfect crystal, but not any shared ones behind its element's energy."]}}